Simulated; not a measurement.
{"formula": "LaNiRhSnP", "space_group": "P4/nmm", "property": "orbital make-up of the electronic states", "method": {"name": "r²SCAN, with Löwdin's projections of the states", "program": "our DFT code", "known_error": "In our tests on 61 crystals, our DFT code and VASP agreed within 0.05 eV on a centre and 1 point on a share nine times in ten, but another choice of orbitals often changes a share by 10 to 60% of itself, and typically moves a centre by 0.1 eV, or by 0.3 for an early metal's d and 0.7 for a metal's p."}, "notes": ["Our DFT code projects the states on free atoms' orbitals, made orthogonal by Löwdin's method, and our own script averages over energy, so counts and shares are approximate.", "A shell's centre is the mean energy of the middle 80% of its filled states, over all its element's atoms, and its marks are the means around their 10% and 90% points. Its count includes its share of the bonds, so a formally empty shell has one too.", "Energies are from the Fermi level, and states are counted down to −12 eV, or −17 for La 5d, Sn 5s, Sn 5p and P 3p. A shell may have gaps between its marks, so its centre is a mean and needn't be a level. Weight in a distant band can pull a mark far out, and the centre too.", "Densities of states are of both spins, and are converged to about 5%, except beside narrow peaks and in dips. Those at the Fermi level are averaged over about 0.1 eV, so beside a steep edge they take in its tail.", "The rest of the states lies in shells that aren't named, such as most elements' outer s, or in no orbital, as between the atoms. Most metals' empty p shells aren't projected on, so their neighbours' counts and shares take in part of that weight.", "The d shell of La is wide enough to take in part of the neighbours' states, so its weight in the filled states and at the Fermi level can be too high.", "The f shell of La is empty in the free atom, so its count is mixed in from other states, and its weight in the filled states and at the Fermi level depends much on the projection.", "These states are calculated without spin–orbit coupling, which would split Sn 5p."], "values": {"filled_shells": {"La 5d": {"electrons_per_atom": 2.2, "centre_eV": -2.8, "lower_mark_eV": null, "upper_mark_eV": -0.4}, "La 4f": {"electrons_per_atom": 0.2, "centre_eV": -1.92, "lower_mark_eV": -5.0, "upper_mark_eV": -0.2}, "Ni 3d": {"electrons_per_atom": 8.9, "centre_eV": -1.83, "lower_mark_eV": -3.6, "upper_mark_eV": -0.6}, "Rh 4d": {"electrons_per_atom": 8.5, "centre_eV": -2.55, "lower_mark_eV": -4.6, "upper_mark_eV": -1.1}, "Sn 5s": {"electrons_per_atom": 1.3, "centre_eV": -8.12, "lower_mark_eV": -10.5, "upper_mark_eV": -3.1}, "Sn 5p": {"electrons_per_atom": 2.6, "centre_eV": -3.67, "lower_mark_eV": null, "upper_mark_eV": -0.6}, "P 3p": {"electrons_per_atom": 3.8, "centre_eV": -4.15, "lower_mark_eV": -5.6, "upper_mark_eV": -1.1}}, "states_at_the_fermi_level_per_eV_per_atom": 0.59, "mean_states_per_eV_per_atom_in_ranges_from_the_fermi_level": {"−1.5 to 0 eV": 0.81, "−0.3 to 0 eV": 0.63, "0 to 0.3 eV": 0.54, "0 to 1.5 eV": 0.38}, "shares_at_the_fermi_level_percent": {"La 5d": 22, "Ni 3d": 21, "Rh 4d": 20, "P 3p": 13, "Sn 5p": 10, "La 4f": 4, "Sn 5s": 3, "the rest": 7}, "states_at_the_fermi_level_per_eV_per_atom_of_its_element": {"La 5d": 0.66, "La 4f": 0.11, "Ni 3d": 0.62, "Rh 4d": 0.58, "Sn 5s": 0.079, "Sn 5p": 0.3, "P 3p": 0.39}}, "structure": {"origin_choice": 2, "cell": {"a": 4.234, "c": 10.281}, "sites": [["La", "2c", 0.25, 0.25, 0.2163], ["Ni", "2a", 0.75, 0.25, 0], ["Rh", "2c", 0.25, 0.25, 0.662], ["Sn", "2b", 0.75, 0.25, 0.5], ["P", "2c", 0.25, 0.25, 0.8902]], "relaxed_in": "r²SCAN", "starting_structure": "a calculated one from the Open Quantum Materials Database"}, "ground_state": {"method": "r²SCAN", "program": "our DFT code", "energy_above_hull_meV_per_atom": 45, "magnetic_order": "none"}, "notes_on_the_results": {"notes": ["Part of La 5d lies far down, among the s bands, which pull its lower mark down to −8.3 eV, so that isn't given as a value.", "Part of Sn 5p lies far down, among the s bands, which pull its lower mark down to −8.1 eV, so that isn't given as a value.", "Within 1.5 eV of the Fermi level the density of states, per eV and atom and averaged over about 0.1 eV, is highest (1.55) at the lower end of that range. Within 1.5 eV of the Fermi level it is lowest (0.27) at +1.35 eV."]}, "run_times": {"this_property": ["Our DFT code, r²SCAN single point with density of states (10 atoms, 324 k-points, 1,792-point k-mesh for the density of states): 40 s on 16 vCPUs (Intel Xeon)."]}}